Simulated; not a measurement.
{"formula": "BaSrIr2Si2", "space_group": "P4mm", "property": "one free layer's structure and bands, and the energy to peel it off the crystal", "method": {"name": "r²SCAN+rVV10", "program": "dft", "known_error": "Layers with moments or a Hubbard U are all but untested against measurement, and in our tests of r²SCAN+rVV10 on others its exfoliation energies lay within the wide scatter of measurements for three crystals and 35% under the one measurement for a fourth, and of gapless layers only graphene has been compared, whose work function it put 0.3 eV too low."}, "notes": ["The layer is polar, so its work functions are for its lower face and then its upper one, by the heights in its structure.", "The layer's values leave out spin–orbit coupling.", "r²SCAN can give a metal moments that the real one lacks, so the layer's may be false, and so may the bands that it has with them.", "The layer was relaxed with about 14 Å of vacuum between its images, keeping its symmetry, and wasn't tested for distortions or unstable vibrations. Its cell is converged to about 0.3% by its stress, with any steps made between relaxations in fixed cells.", "The space group and the ground state are the bulk crystal's, as are the sizes of the errors in the later notes, though their warnings about the method hold for the layer too."], "caution": "Some of these results are doubtful; see the notes after them.", "structure": {"free_layer": {"layer_group_in_its_standard_setting": "p4mm", "cell": {"a": 4.096, "b": 4.096, "gamma": 90.0}, "columns": ["element", "x", "y", "height_Å"], "atoms": [["Ba", 0.0, 0.0, 2.722], ["Sr", 0.5, 0.5, -2.722], ["Ir", 0.0, 0.5, -0.144], ["Ir", 0.5, 0.0, -0.144], ["Si", 0.0, 0.0, -1.38], ["Si", 0.5, 0.5, 1.087]], "relaxed_in": "r²SCAN+rVV10"}, "bulk_crystal": {"cell": {"a": 4.096, "c": 9.261}, "sites": [["Ba", "1a", 0, 0, 0], ["Sr", "1b", 0.5, 0.5, 0.3987], ["Ir", "2c", 0.5, 0, 0.6852], ["Si", "1a", 0, 0, 0.5532], ["Si", "1b", 0.5, 0.5, 0.817]], "relaxed_in": "r²SCAN+rVV10", "starting_structure": "a calculated one from the Open Quantum Materials Database"}}, "values": {"exfoliation_energy_meV_per_Å2": 45.1, "exfoliation_energy_meV_per_atom": 126, "layer_band_gap_eV": 0.0, "layer_states_at_fermi_level_per_eV_per_atom": 0.65, "layer_work_function_eV": [2.67, 2.68], "layer_step_in_vacuum_level_eV": 0.01, "layer_magnetic_order": "ferromagnetic", "layer_net_moment_μB_per_formula_unit": 0.48, "layer_thickness_between_outermost_nuclei_Å": 5.44, "layer_strain_when_freed_percent": 0.0, "layer_spacing_in_the_crystal_Å": 9.26, "shortest_contact_between_layers_Å": 4.69}, "ground_state": {"method": "r²SCAN+rVV10", "program": "dft", "energy_above_hull_meV_per_atom": 0, "magnetic_order": "none"}, "notes_on_the_results": {"notes": ["Those differ slightly, which adds to the error of any difference between the runs, and can by itself fail a check.", "Unlike the crystal, the free layer has moments, from a start with parallel spins, which alone was tried.", "The shortest contact between the crystal's layers is Ba–Sr, which may be partly a chemical bond, unlike those in the van der Waals crystals of our tests."]}, "run_times": {"this_property": ["r²SCAN+rVV10 single point (6 atoms, 1,372 k-points): 28 s on 4 vCPUs (AMD EPYC).", "r²SCAN+rVV10 single point (6 atoms, 1,372 k-points): 26 s on 16 vCPUs (AMD EPYC).", "r²SCAN+rVV10 single point, 5 runs (6 atoms, 196 k-points, cell with vacuum): from 31 s to 4.2 min (spin-polarised) on 4 vCPUs (AMD EPYC), summing to 13 min.", "r²SCAN+rVV10 relaxation in a fixed cell, 2 runs (6 atoms, 196 k-points, spin-polarised, cell with vacuum, 4 steps): 92 s to 1.8 min each on 16 vCPUs (AMD EPYC).", "r²SCAN+rVV10 single point with band energies, 2 runs (6 atoms, 196 k-points, bands at 96 k-points, spin-polarised, cell with vacuum): 62 to 74 s each on 16 vCPUs (AMD EPYC).", "Together these used 2.5 vCPU-hours."]}}